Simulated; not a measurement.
{"formula": "Mg3(AsO4)2", "space_group": "Cmce", "property": "effective masses", "method": {"name": "r²SCAN without spin–orbit coupling or phonons, as the bare bands' conductivity masses, averaged over each edge's carriers at 300 K", "program": "The DFT code and BoltzTraP2 26.3.1", "known_error": "In our tests against HSE06 with spin–orbit coupling, r²SCAN's mean masses were 8% off for the electrons of 12 semiconductors and 13% off for the holes of nine, which were mostly too light."}, "notes": ["A carrier's mass is the harmonic mean over directions.", "The distance to the next band is the least at one k-point, among the states within 0.1 eV of the edge.", "Coordinates of k are in the reciprocal axes of the conventional cell.", "The remaining notes are on the crystal's structure and ground state.", "The gap in r²SCAN is typically 20 to 30% too narrow, by our tests."], "caution": "The crystal's structure or ground state is in some doubt; see the notes after the results.", "values": {"electron_mass_mₑ": 0.42, "electron_masses_by_direction_mₑ": {"along b": 0.39, "along c": 0.43, "along a": 0.44}, "electron_density_of_states_mass_mₑ": 0.41, "effective_density_of_conduction_states_at_300_K_per_cm3": 6.6e+18, "conduction_bottom_at": "Γ", "distance_to_the_next_conduction_band_eV": 1.82, "hole_mass_mₑ": 2.9, "hole_masses_by_direction_mₑ": {"along b": 1.1, "along a": 9.1, "along c": 40}, "hole_density_of_states_mass_mₑ": 8.2, "effective_density_of_valence_states_at_300_K_per_cm3": 5.9e+20, "valence_top_at": "zone-boundary point k = (0, 1, 0)", "distance_to_the_next_valence_band_eV": 0.0}, "structure": {"cell": {"a": 6.02, "b": 11.293, "c": 8.195}, "sites": [["Mg", "4a", 0, 0, 0], ["Mg", "8e", 0.25, 0.1391, 0.25], ["As", "8f", 0, 0.1208, 0.6156], ["O", "8f", 0, -0.0004, 0.251], ["O", "8f", 0, 0.2457, 0.7275], ["O", "16g", 0.2314, 0.1187, 0.5001]], "relaxed_in": "r²SCAN", "starting_structure": "a calculated one from the Materials Project"}, "ground_state": {"method": "r²SCAN", "program": "dft", "energy_above_hull_meV_per_atom": 6, "magnetic_order": "none"}, "notes_on_the_results": {"notes": ["The remaining notes are on the crystal's structure and ground state.", "The crystal lies 6 meV per atom above another structure of this formula, one from the Materials Project in space group I-4."]}, "run_times": {"this_property": ["r²SCAN single point with band energies, 5 runs (26 atoms, 45 k-points): from 16 s (bands at 48 k-points) to 96 s (bands at 320 k-points) on 16 vCPUs (Intel Xeon), summing to 3.9 min.", "BoltzTraP2, band interpolation and Boltzmann transport (26 atoms, 5 bands, 538 irreducible k-points): 7 s on 4 vCPUs (AMD EPYC).", "Together these used 62 vCPU-minutes."]}}